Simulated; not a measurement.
{"material": "Y(0001) on ZrC(001) (rock salt structure)", "family": "metal films on conducting carbides and nitrides", "design": {"metal": "Y(0001)", "substrate": "ZrC(001)"}, "interface": "Y(0001) on ZrC(001) (rock salt structure)", "metal_structure": "hcp", "model": "A clean film on a clean face, at 0 K. It is strained to a common cell with at least six of its atoms to a layer, and never to a smaller one or a multiple of that, even where the two lattices match, so it usually meets the face at many different sites. The work of adhesion is the work to part them, or twice the metal's surface energy if that is less. The contact angle follows from it by the Young–Dupré equation.", "method": "r²SCAN+rVV10 with PAW at 450 eV, in the DFT code. The learned potential PET-MAD searched for the face's reconstruction and the film's placing, and DFT relaxed the lowest that it found, with the ceramic's lower half held and the film's outer layers rigid. There is no dipole correction. Each material's crystal and surface energy, and an insulator's band edges, were calculated once beforehand, and aren't among this design's timed runs.", "check_against_measurements": {"summary": "The work of adhesion was compared with published wetting, mostly read at second hand (Samsonov 1980, Xiao 1996, Nicholas 1998, Frage 2002, and others). Nearly all is of liquid drops, whose works were divided by 0.78, the median ratio of the liquids' measured tensions to the calculated surface energies. Only six pairs on these crystals were scored, too few for a verdict. Changes between Ag, Cu, Co and Ni on TiN were 0.89 J/m² off, against 1.68 for predicting none. The one change of substrate was 2.7 J/m² off, against a single doubtful angle for Co on ZrN, so the least change is supported only for a change of metal. On TiN and TiC, Ag, Cu, Co and Sn came out 0.5 to 1.2 J/m² too high. Pairs that reacted in the laboratory or were disputed were left out, though some are allowed here, such as Co on TiC. The angle was not scored, and the height is unchecked. Those six are all on the rock salt structure. Two that were found later, Cu on Mo₂C and Ag on Ti₂SnC, were missed by 0.1 and 0.2 J/m². The second was calculated to wet fully, so its value is just twice silver's surface energy. The other structures are unchecked, as are films of Sb, Bi and compounds.", "properties": {"work of adhesion": {"bar": "missed, with an error in a change of 1.30 J/m² where at most 0.45 was allowed, on 4 independent changes where 8 were needed", "least_change_taken_as_resolved": "1.5 J/m²"}}}, "known_limit": "The work to part is the strained film's, while the metal's surface energy is the unstrained one. The contact angle, the cap on the work of adhesion and any interface energy therefore mix the two, and may be biased where the strain changes the film's area by over 5%, as it does in this cell. The size of that bias wasn't calculated.", "work_of_adhesion_J_per_m2": 2.42, "work_to_part_J_per_m2": 2.59, "work_to_part_before_sides_relax_J_per_m2": 2.86, "work_to_part_by_PET_MAD_J_per_m2": 2.39, "given_back_as_sides_relax_J_per_m2": {"film": 0.1, "ceramic": 0.16}, "contact_angle_degrees": 0, "metal_surface_energy_J_per_m2": 1.21, "ceramic_surface_energy_mean_of_both_faces_J_per_m2": 2.0, "first_layer_above_highest_ceramic_atom_angstrom": 2.34, "first_layer_to_nearest_ceramic_atom": {"Y–Zr": {"least_angstrom": 3.11, "mean_angstrom": 3.27, "film_atoms": 9, "film_atoms_near_the_least": 9, "near_means_within_angstrom": 0.35}, "Y–C": {"least_angstrom": 2.44, "mean_angstrom": 2.53, "film_atoms": 9, "film_atoms_near_the_least": 8, "near_means_within_angstrom": 0.35}}, "in_the_top_angstrom_of_a_cell_of_the_bare_face": "1 C and 1 Zr", "area_angstrom2": 110.6, "film_principal_strains": [0.0473, 0.0078], "angle_as_laid_between_film_shortest_in_plane_bond_and_face_shortest_repeat_degrees": 0.0, "k_mesh": [4, 2, 1], "structure_relaxed_by_PET_MAD": {"cell_angstrom": [[-6.651, 0.0, 0.0], [-3.326, -16.628, 0.0], [0.0, 0.0, 29.086]], "elements": ["Zr", "Zr", "Zr", "Zr", "Zr", "Zr", "Zr", "Zr", "Zr", "Zr", "C", "C", "C", "C", "C", "C", "C", "C", "C", "C", "Zr", "Zr", "Zr", "Zr", "Zr", "Zr", "Zr", "Zr", "Zr", "Zr", "C", "C", "C", "C", "C", "C", "C", "C", "C", "C", "Zr", "Zr", "Zr", "Zr", "Zr", "Zr", "Zr", "Zr", "Zr", "Zr", "C", "C", "C", "C", "C", "C", "C", "C", "C", "C", "Zr", "Zr", "Zr", "Zr", "Zr", "Zr", "Zr", "Zr", "Zr", "Zr", "C", "C", "C", "C", "C", "C", "C", "C", "C", "C", "Y", "Y", "Y", "Y", "Y", "Y", "Y", "Y", "Y", "Y", "Y", "Y", "Y", "Y", "Y", "Y", "Y", "Y", "Y", "Y", "Y", "Y", "Y", "Y", "Y", "Y", "Y", "Y", "Y", "Y", "Y", "Y", "Y", "Y", "Y", "Y"], "positions_angstrom": [[-4.988, -11.639, 5.564], [-4.988, -8.314, 5.564], [-4.988, -4.988, 5.564], [-4.988, -1.663, 5.564], [-8.314, -11.639, 5.564], [-1.663, -8.314, 5.564], [-1.663, -4.988, 5.564], [-1.663, -1.663, 5.564], [-4.988, -14.965, 5.564], [-8.314, -14.965, 5.564], [-6.651, -13.303, 5.5], [-6.651, -9.978, 5.5], [-6.651, -6.652, 5.5], [-6.651, -3.326, 5.5], [-3.325, -13.303, 5.5], [-3.325, -9.978, 5.5], [-3.325, -6.652, 5.5], [-3.325, -3.326, 5.5], [-3.325, -0.001, 5.5], [-6.651, -0.001, 5.5], [-6.651, -13.302, 7.834], [-6.651, -9.977, 7.834], [-6.651, -6.651, 7.834], [-6.651, -3.326, 7.834], [-3.326, -13.302, 7.834], [-3.326, -9.977, 7.834], [-3.326, -6.651, 7.834], [-3.326, -3.326, 7.834], [-3.326, 0.0, 7.834], [0.0, 0.0, 7.834], [-4.988, -11.639, 7.834], [-4.988, -8.314, 7.834], [-4.988, -4.988, 7.834], [-4.988, -1.663, 7.834], [-8.314, -11.639, 7.834], [-1.663, -8.314, 7.834], [-1.663, -4.988, 7.834], [-1.663, -1.663, 7.834], [-4.988, -14.965, 7.834], [-8.314, -14.965, 7.834], [-4.984, -11.639, 10.167], [-4.985, -8.315, 10.16], [-4.988, -4.991, 10.142], [-4.988, -1.658, 10.143], [-8.31, -11.638, 10.168], [-1.659, -8.313, 10.158], [-1.659, -4.988, 10.141], [-1.659, -1.661, 10.14], [-4.984, -14.964, 10.158], [-8.311, -14.961, 10.16], [-6.645, -13.307, 10.217], [-6.651, -9.979, 10.215], [-6.657, -6.652, 10.204], [-6.659, -3.328, 10.188], [-3.326, -13.305, 10.216], [-3.32, -9.976, 10.217], [-3.316, -6.65, 10.208], [-3.316, -3.327, 10.192], [-3.315, -0.005, 10.208], [-0.006, -0.004, 10.205], [-6.651, -13.317, 12.432], [-6.642, -9.974, 12.432], [-6.634, -6.641, 12.416], [-6.627, -3.326, 12.394], [-3.316, -13.305, 12.433], [-3.324, -9.962, 12.432], [-3.337, -6.631, 12.415], [-3.35, -3.325, 12.387], [-3.338, -0.02, 12.415], [-6.634, -0.011, 12.418], [-4.984, -11.642, 12.646], [-4.986, -8.305, 12.604], [-4.988, -4.984, 12.574], [-4.988, -1.666, 12.573], [-8.31, -11.635, 12.642], [-1.659, -8.299, 12.698], [-1.661, -4.964, 12.742], [-1.661, -1.687, 12.752], [-4.985, -14.98, 12.703], [-8.311, -14.972, 12.603], [-8.36, -11.066, 15.051], [-5.047, -8.648, 15.03], [-8.351, -7.372, 15.048], [-8.371, -14.654, 15.03], [-5.034, -12.239, 15.053], [-8.384, -18.208, 15.004], [-11.676, -15.941, 15.052], [-8.385, -21.728, 15.007], [-11.668, -19.964, 15.026], [-9.622, -12.639, 17.94], [-6.3, -10.636, 17.939], [-9.624, -8.936, 17.924], [-9.597, -16.303, 17.933], [-6.294, -14.334, 17.928], [-9.583, -19.949, 17.936], [-6.277, -18.08, 17.892], [-6.276, -6.974, 17.934], [-12.927, -21.824, 17.89], [-8.456, -10.715, 20.744], [-5.13, -8.867, 20.744], [-8.456, -7.02, 20.744], [-8.456, -14.41, 20.744], [-5.13, -12.562, 20.744], [-8.456, -18.105, 20.744], [-11.781, -16.257, 20.744], [-8.456, -21.8, 20.744], [-11.781, -19.952, 20.744], [-9.564, -12.562, 23.586], [-6.239, -10.715, 23.586], [-9.564, -8.867, 23.586], [-9.564, -16.257, 23.586], [-6.239, -14.41, 23.586], [-9.564, -19.952, 23.586], [-6.239, -18.105, 23.586], [-6.239, -7.02, 23.586], [-12.89, -21.8, 23.586]]}, "structure_relaxed_by_DFT": {"cell_angstrom": [[-6.651, 0.0, 0.0], [-3.326, -16.628, 0.0], [0.0, 0.0, 29.086]], "elements": ["Zr", "Zr", "Zr", "Zr", "Zr", "Zr", "Zr", "Zr", "Zr", "Zr", "C", "C", "C", "C", "C", "C", "C", "C", "C", "C", "Zr", "Zr", "Zr", "Zr", "Zr", "Zr", "Zr", "Zr", "Zr", "Zr", "C", "C", "C", "C", "C", "C", "C", "C", "C", "C", "Zr", "Zr", "Zr", "Zr", "Zr", "Zr", "Zr", "Zr", "Zr", "Zr", "C", "C", "C", "C", "C", "C", "C", "C", "C", "C", "Zr", "Zr", "Zr", "Zr", "Zr", "Zr", "Zr", "Zr", "Zr", "Zr", "C", "C", "C", "C", "C", "C", "C", "C", "C", "C", "Y", "Y", "Y", "Y", "Y", "Y", "Y", "Y", "Y", "Y", "Y", "Y", "Y", "Y", "Y", "Y", "Y", "Y", "Y", "Y", "Y", "Y", "Y", "Y", "Y", "Y", "Y", "Y", "Y", "Y", "Y", "Y", "Y", "Y", "Y", "Y"], "positions_angstrom": [[-4.988, -11.639, 5.564], [-4.988, -8.314, 5.564], [-4.988, -4.988, 5.564], [-4.988, -1.663, 5.564], [-8.314, -11.639, 5.564], [-1.663, -8.314, 5.564], [-1.663, -4.988, 5.564], [-1.663, -1.663, 5.564], [-4.988, -14.965, 5.564], [-8.314, -14.965, 5.564], [-6.651, -13.303, 5.5], [-6.651, -9.978, 5.5], [-6.651, -6.652, 5.5], [-6.651, -3.326, 5.5], [-3.325, -13.303, 5.5], [-3.325, -9.978, 5.5], [-3.325, -6.652, 5.5], [-3.325, -3.326, 5.5], [-3.325, -0.001, 5.5], [-6.651, -0.001, 5.5], [-6.651, -13.302, 7.834], [-6.651, -9.977, 7.834], [-6.651, -6.651, 7.834], [-6.651, -3.326, 7.834], [-3.326, -13.302, 7.834], [-3.326, -9.977, 7.834], [-3.326, -6.651, 7.834], [-3.326, -3.326, 7.834], [-3.326, 0.0, 7.834], [0.0, 0.0, 7.834], [-4.988, -11.639, 7.834], [-4.988, -8.314, 7.834], [-4.988, -4.988, 7.834], [-4.988, -1.663, 7.834], [-8.314, -11.639, 7.834], [-1.663, -8.314, 7.834], [-1.663, -4.988, 7.834], [-1.663, -1.663, 7.834], [-4.988, -14.965, 7.834], [-8.314, -14.965, 7.834], [-4.987, -11.647, 10.159], [-4.988, -8.321, 10.159], [-4.99, -4.995, 10.143], [-4.99, -1.657, 10.142], [-8.312, -11.631, 10.159], [-1.663, -8.308, 10.152], [-1.663, -4.988, 10.139], [-1.662, -1.663, 10.141], [-4.988, -14.97, 10.151], [-8.313, -14.958, 10.159], [-6.647, -13.304, 10.211], [-6.654, -9.977, 10.211], [-6.659, -6.651, 10.2], [-6.658, -3.326, 10.187], [-3.329, -13.302, 10.211], [-3.323, -9.975, 10.212], [-3.319, -6.649, 10.207], [-3.32, -3.326, 10.196], [-3.318, -0.002, 10.206], [-0.007, -0.0, 10.2], [-6.653, -13.317, 12.446], [-6.642, -9.972, 12.445], [-6.637, -6.636, 12.428], [-6.634, -3.325, 12.4], [-3.315, -13.308, 12.444], [-3.327, -9.962, 12.446], [-3.34, -6.625, 12.432], [-3.352, -3.324, 12.398], [-3.34, -0.026, 12.431], [-6.636, -0.016, 12.426], [-4.987, -11.64, 12.65], [-4.987, -8.311, 12.602], [-4.99, -4.988, 12.559], [-4.99, -1.664, 12.559], [-8.312, -11.639, 12.648], [-1.66, -8.302, 12.693], [-1.656, -4.971, 12.697], [-1.655, -1.681, 12.689], [-4.985, -14.978, 12.698], [-8.312, -14.967, 12.597], [-8.336, -11.036, 15.062], [-5.023, -8.663, 15.037], [-8.333, -7.359, 15.063], [-8.347, -14.625, 15.034], [-5.011, -12.257, 15.062], [-8.404, -18.185, 14.993], [-11.654, -15.95, 15.069], [-8.41, -21.719, 14.991], [-11.672, -19.97, 15.03], [-9.654, -12.642, 17.918], [-6.331, -10.634, 17.915], [-9.649, -8.952, 17.922], [-9.629, -16.294, 17.918], [-6.328, -14.332, 17.915], [-9.634, -19.938, 17.902], [-6.304, -18.076, 17.891], [-6.307, -6.976, 17.914], [-12.957, -21.832, 17.891], [-8.454, -10.715, 20.713], [-5.128, -8.867, 20.713], [-8.454, -7.02, 20.713], [-8.454, -14.41, 20.713], [-5.128, -12.562, 20.713], [-8.454, -18.105, 20.713], [-11.779, -16.257, 20.713], [-8.454, -21.8, 20.713], [-11.779, -19.952, 20.713], [-9.562, -12.562, 23.555], [-6.236, -10.715, 23.555], [-9.562, -8.867, 23.555], [-9.562, -16.257, 23.555], [-6.236, -14.41, 23.555], [-9.562, -19.952, 23.555], [-6.236, -18.105, 23.555], [-6.236, -7.02, 23.555], [-12.888, -21.8, 23.555]]}, "work_of_adhesion_is_capped": "The calculated work to part is larger than the metal's own work of cohesion, so the work of adhesion is the latter. The work to part is the interface's, and a margin of under about 0.1 J/m² doesn't settle which would break first.", "run_times": ["search of a film's placings with PET-MAD (116 atoms): 85 s on 16 vCPUs (AMD EPYC).", "r²SCAN+rVV10 relaxation of a slab, 5 runs (36 to 116 atoms): 32 to 216 s each on 16 vCPUs (AMD EPYC, Intel Xeon)."]}